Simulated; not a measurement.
{"formula": "LiV2O5", "space_group": "Pmn2_1", "property": "refractive index and optical absorption", "method": {"name": "r²SCAN+U by independent particles, moved to HSE06's gap, without excitons, local fields, phonons or spin–orbit coupling", "program": "dft", "known_error": "We have no test on magnets, and in our tests on 54 other crystals with direct gaps over 1.2 eV, it missed the refractive index measured below the gap by 3% on average."}, "notes": ["In a magnet one shift for all transitions is crude, and those within an ion's own shell, which colour many such crystals, are missing.", "The onsets share the error of HSE06's gap. In our tests on seven magnetic oxides of Ti or V, HSE06's gap was 0.9 to 2.2 eV wider than the measured one.", "The remaining notes are on the crystal's structure and ground state.", "r²SCAN+U can choose the wrong magnetic order, or give one to a crystal that really has none.", "A U can give moments to a compound with one d electron that really has none, as it does the metal SrVO₃, and VO₂, whose ions really pair."], "caution": "Some of these results are doubtful; see the notes after them.", "structure": {"cell": {"a": 3.522, "b": 4.712, "c": 11.373}, "sites": [["Li", "2a", 0, 0.1918, 0], ["V", "2a", 0, 0.3599, 0.4009], ["V", "2a", 0, 0.416, 0.7009], ["O", "2a", 0, 0.0205, 0.4277], ["O", "2a", 0, 0.0791, 0.6944], ["O", "2a", 0, 0.4593, 0.2311], ["O", "2a", 0, 0.4949, 0.8761], ["O", "2a", 0, 0.5257, 0.5536]], "relaxed_in": "r²SCAN+U (U = 1 eV on V)", "starting_structure": "a calculated one from the Materials Project"}, "values": {"refractive_index_at_long_wavelengths": 2.15, "electronic_permittivity": 4.63, "refractive_index_at_589_nm": 2.35, "refractive_index_at_589_nm_by_polarisation": {"along a": 2.11, "along b": 2.2, "along c": 2.7}, "birefringence_at_long_wavelengths": 0.299, "birefringence_at_589_nm": 0.591, "abbe_number": null, "onset_of_direct_absorption_at_1_per_μm_eV": 2.7, "onset_above_band_gap_eV": 0.12, "onset_of_direct_absorption_at_10_per_μm_eV": 2.7, "direct_absorption_at_589_nm_per_μm": 0, "efficiency_of_an_ideal_solar_cell_0.5_μm_thick_by_direct_absorption_percent": 6.3}, "ground_state": {"method": "r²SCAN+U", "program": "dft", "energy_above_hull_meV_per_atom": 52, "magnetic_order": "antiferromagnetic"}, "notes_on_the_results": {"notes": ["Every transition is moved up by 1.29 eV, which makes the least direct gap 2.70 eV, as in HSE06. The band gap in HSE06 is 2.59 eV, and without phonons nothing is absorbed between the two.", "The transition across r²SCAN+U's least direct gap is weak: its Kane energy 2|p|²/m is 0.16 eV, as a mean over polarisations (0.00 along a, 0.00 along b and 0.48 along c). No transition at that point up to 3.0 eV higher has a mean Kane energy of 1 eV. But absorption is strong just above that gap, so the transition across the least direct gap doesn't describe the edge.", "Some polarisation reaches 1 per μm at 2.70 eV, but from 3.17 to 3.47 eV none does, and only at 3.54 eV do they all. By axis, it is first reached at 2.70 eV along a, 3.50 eV along b and 2.70 eV along c. In between, the strongest absorption falls back to 0.00 per μm, at 3.22 eV.", "Up to 10 eV, the mean ε₂, smoothed by 0.1 eV, has peaks of 7.0 at 2.8 eV, 0.52 at 3.7 eV, 2.6 at 5.0 eV and 6.5 at 7.6 eV.", "The mean index rises by 0.4482 from 656 to 486 nm, for an Abbe number of 3.0, which doesn't count, since the crystal absorbs at or near those wavelengths.", "Sunlight (AM1.5G) offers 5.2 mA/cm² above the band gap of 2.59 eV, of which a film 500 nm thick on a mirror, with no reflection at its front, absorbs 3.0 by direct transitions. With only the radiative loss of a perfect absorber with that gap, a film's efficiency would be 6.3%.", "The order of its spins splits polarisations that the given structure makes alike, so the spread of the onsets is unsure, and the birefringence may owe something to that order.", "A weaker band lies below the main absorption, and the onset at 1 per μm may be either's.", "The remaining notes are on the crystal's structure and ground state.", "The crystal lies 52 meV per atom above another structure of this formula, one from the Materials Project in space group Pnma."]}, "run_times": {"this_property": ["HSE06 single point with band energies (32 atoms, 18 k-points, bands at 6 k-points, spin-polarised): 79 s on 16 vCPUs (AMD EPYC).", "r²SCAN+U single point with independent-particle optics, 2 runs (32 atoms, 96 k-points, spin-polarised): 84 s (1 k-point for the optics, 80 empty bands) and 33 min (126 empty bands, k·p interpolation between the k-points) on 16 vCPUs (AMD EPYC).", "Together these used 9.6 vCPU-hours."]}}